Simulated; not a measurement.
{"fragment": "(CH3)2NNH2", "formula": "C2H8N2", "covered_by": "PhEt*, 2 in the cell, or 1.3 a nm²", "abbreviations": {"PhEt": "ethylbenzene, C8H10"}, "face": "Ru(0001)", "about": "Part of a network of reactions for the thermal atomic layer deposition of Ru on itself. The slab was cut from the crystal at rev-vdW-DF2's lattice (a = 2.711, c = 4.276 Å), and is 6.4 Å thick, with its lowest 50% of atoms held. In rev-vdW-DF2's tests of this slab with Cl, CO and an adatom, a finer k-mesh than the energies' moved an energy of adsorption by up to 0.01 eV (0.5%), a wider cell (where the site was the same) by 0.01 eV (0.6%), and more held layers by 0.07 eV (3.3%), where the percentages are of those energies' mean size.", "method": "Plane-wave PAW DFT in our DFT code. rev-vdW-DF2 made the structures and vibrations, from starts that learned potentials proposed, and r²SCAN+rVV10, optB88-vdW and RPBE are single points on those structures. optB88-vdW is close kin to rev-vdW-DF2, so their agreement shows little. RPBE has no dispersion, so it binds large fragments too weakly, to the slab and to each other. A star marks what is adsorbed. Energies are electronic, with no zero-point energy unless they say so. PET-MAD ran with D3 dispersion. The slab is Ru100, with its lowest 50 atoms held, in a cell of 1.59 nm² by 25 Å, with a dipole correction. Its k-mesh is 2×2 shifted for structures and 3×3 shifted for energies, which are extrapolated from a Gaussian smearing of 0.2 eV. Each energy had a search for lower electronic states. rev-vdW-DF2's also tested for a magnet, and the other methods have spin only where it found one. In a bond or a structure the slab's atoms are marked (s) and the layer's (l), and z is from the slab's highest atom under the layer alone. Atoms count as bonded within 1.22 times the sum of their covalent radii plus 0.1 Å, and hollows of different stacking aren't told apart. Wavenumbers are with the slab held still, so by the reduced mass the stretch of a bond to one of its atoms is too low, by up to about half where that atom is much the lighter. The layer is held still too, so the stretch of a heavy atom's bond to one of its light atoms can be several times too low. The layer's copies are spectators, and whatever the equation names is added to them. Every structure has that same count, which stay whole on the slab but are arranged anew, and its energy is taken against the layer alone, as its own search arranged it, which needn't be the lowest way. What is added can squeeze the spectators into the rest of a small cell, which can cost more than on a wide face at this coverage. Only a metal atom that is added, bare or in a complex, may bond to spectators, and not if one of its ligands is their like. Any other bond to one counts as another species, and so as another step. Whether such a layer would form, or last at a process's temperature, isn't tested here.", "the_layer_alone_in_rev-vdW-DF2": {"copies_by_their_bonds": {"C to 1 Ru (×5)": 2}}, "known_errors": ["Against 9 binding energies of H, O and small molecules on Ru, Rh and Ir, derived from measurements, the mean absolute error was 0.33 eV (29% of the mean size) in rev-vdW-DF2, 0.49 (43%) in r²SCAN+rVV10, 0.33 (29%) in optB88-vdW and 0.29 (25%) in RPBE. In rev-vdW-DF2, all of them were too strong. RPBE's error is mostly that of NH₃ and two alkanes, which it binds too weakly or not at all. In rev-vdW-DF2, 7 differences between them of over 0.2 eV (0.61 on average) were 25% off, and 100% had the right sign. So rev-vdW-DF2 missed our pass mark (0.2 eV and 25%, with differences under 50% off and 85% right in sign). Trends between faces are barely tested. No measured case had a halogen, a precursor or a large ligand, or was on Mo or a compound.", "That check is of clean faces. Among spectators only two values were checked, water's binding among O on Ru and CO's barrier to burning among O on Rh (with 0.44 of a layer, against the measured 0.5), and the mean absolute error was 0.18 eV (20% of the mean size) in rev-vdW-DF2, 0.33 (37%) in r²SCAN+rVV10, 0.18 (21%) in optB88-vdW and 0.27 (30%) in RPBE. These are too few for a pass.", "A lower arrangement may exist. A fragment that is no step's reactant has seldom had such a start.", "Of 161 random states and tops on covered faces, a search twice as long from another seed found one lower by over 0.1 eV for 29 (18%), by 1.12 eV at most, and only a higher one for 25. It found one for 1 of the 2 that had none.", "In 14 random cases with no spin in the narrower cells, VASP's r²SCAN+rVV10 gave the saddles' heights over their two ends within 0.008 eV of this program's on average (1.0% of their mean size), and 0.04 eV at worst."], "search": "The learned potential PET-MAD relaxed 73 starts, and then 32 changes to the lowest. Another learned potential relaxed the lowest again. DFT relaxed 4 of the proposed structures.", "reaction": "(CH3)2NNH2(g) → (CH3)2NNH2*", "its_energy_eV": {"covered": {"rev-vdW-DF2": -1.43, "r²SCAN+rVV10": -1.64, "optB88-vdW": -1.45, "RPBE": -0.05, "range": "1.59 eV, 139% of their mean size (0.21 eV without RPBE)", "signs": "agree"}, "clean": {"rev-vdW-DF2": -1.81, "r²SCAN+rVV10": -2.06, "optB88-vdW": -1.81, "RPBE": -0.49}}, "rise_from_the_clean_face_eV": {"rev-vdW-DF2": 0.38, "r²SCAN+rVV10": 0.42, "optB88-vdW": 0.35, "RPBE": 0.44, "range": "0.09 eV, 23% of their mean size (0.07 eV without RPBE)", "signs": "agree"}, "in_rev-vdW-DF2": {"bonded": "N to 1 Ru (×2)", "bonded_on_the_clean_face": "N to 1 Ru (×2)", "bonds_to_the_slab_Å": {"N5–Ru(s)": [2.31], "N10–Ru(s)": [2.2]}, "own_bonds_Å": {"C1–N5": 1.48, "N5–C6": 1.48, "N5–N10": 1.48}, "bader_charge_e": 0.1, "bader_charges_e": {"C1": 0.28, "N5": -0.64, "C6": 0.28, "N10": -0.69}, "work_function_eV": {"the_layer_alone": 3.92, "with_it": 3.29}, "wavenumbers_cm-1": "72 106 108 190 209 281 297 356 401 431 508 529 752 906 979 1034 1071 1085 1155 1189 1280 1368 1386 1400 1406 1422 1434 1530 2845 2879 2905 2966 3022 3024 3212 3305", "to_the_nearest_spectators_Å": ["H3–H(l) 2.62", "H11–H(l) 3.21"], "structure_Å": "C1 0.00 0.00 3.07; H2 -0.23 -0.37 4.09; H3 0.35 1.04 3.12; H4 0.79 -0.61 2.60; N5 -1.21 -0.02 2.22; C6 -2.27 0.77 2.87; H7 -2.42 0.42 3.91; H8 -1.98 1.83 2.85; H9 -3.21 0.66 2.29; N10 -1.70 -1.41 2.08; H11 -2.43 -1.59 2.79; H12 -0.91 -2.05 2.25; Ru(s) -0.84 0.50 0.00; Ru(s) -2.18 -1.83 -0.02; H(l) 2.56 2.30 2.53; H(l) -5.55 -2.23 2.36"}, "notes": ["Some of the clean face's values are from a cell of another width."], "run_times": ["a search for a fragment's layers with the learned potential PET-MAD (208 atoms): 3,954 s on 16 vCPUs (AMD EPYC).", "anneals by molecular dynamics, and relaxations with a learned potential, and not DFT (136 atoms): 114 s on one shared H100.", "relaxations with a learned potential, and not DFT, 2 runs (136 to 148 atoms): 2 s each on one shared H100.", "rev-vdW-DF2 relaxation of a slab in our DFT code, 8 runs (136 to 148 atoms): 252 to 1,028 s each on 16 vCPUs (AMD EPYC, Intel Xeon).", "rev-vdW-DF2 single point on a slab in our DFT code, with a search for lower electronic states, 3 runs (136 to 148 atoms): 80 to 1,153 s each on 16 vCPUs (AMD EPYC).", "a search for a fragment's poses with the learned potential PET-MAD (112 atoms): 613 s on 16 vCPUs (AMD EPYC).", "a search for a fragment's poses among spectators with the learned potential PET-MAD (148 atoms): 700 s on 16 vCPUs (Intel Xeon).", "r²SCAN+rVV10 single point on a slab in our DFT code, with a search for lower electronic states, 2 runs (136 to 148 atoms): 437 to 1,095 s each on 16 vCPUs (AMD EPYC, Intel Xeon).", "optB88-vdW single point on a slab in our DFT code, with a search for lower electronic states, 2 runs (136 to 148 atoms): 120 to 145 s each on 16 vCPUs (AMD EPYC).", "RPBE single point on a slab in our DFT code, with a search for lower electronic states, 2 runs (136 to 148 atoms): 109 to 131 s each on 16 vCPUs (AMD EPYC).", "rev-vdW-DF2 force constants of an adsorbate by finite differences in our DFT code, 2 runs (148 atoms): 1,753 to 1,853 s each on 16 vCPUs (AMD EPYC)."]}